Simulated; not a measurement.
{"formula": "PdF2", "space_group": "P2_1/c", "property": "refractive index and optical absorption", "method": {"name": "r²SCAN+rVV10 by independent particles, moved to HSE06's gap, without excitons, local fields, phonons or spin–orbit coupling", "program": "dft", "known_error": "In our tests on 54 crystals with direct gaps over 1.2 eV, it missed the refractive index measured below the gap by 3% on average, while Abbe numbers were about a quarter too high, and absorption near the edge was often only half the measured."}, "notes": ["If this gap lies between the filled and the empty d levels of Pd, excitations within that shell can absorb light far below it.", "The onsets share the error of HSE06's gap. We have no test on such crystals, and in our tests on nine compounds of Pd, Pt or Ir without moments, none an oxide, fluoride or chloride, HSE06 missed the measured gap by 0.3 eV on average, either way."], "caution": "Some of these results are doubtful; see the notes after them.", "values": {"refractive_index_at_long_wavelengths": 2.02, "electronic_permittivity": 4.09, "refractive_index_at_589_nm": 2.19, "refractive_index_at_589_nm_by_polarisation": {"nearly perpendicular to the bc plane": 2.01, "along b": 2.18, "at 9° from c": 2.35}, "birefringence_at_long_wavelengths": 0.307, "birefringence_at_589_nm": 0.344, "abbe_number": null, "onset_of_direct_absorption_at_1_per_μm_eV": 2.76, "onset_above_band_gap_eV": 0.13, "onset_of_direct_absorption_at_10_per_μm_eV": 2.92, "direct_absorption_at_589_nm_per_μm": 0, "efficiency_of_an_ideal_solar_cell_0.5_μm_thick_by_direct_absorption_percent": 7.5}, "structure": {"cell": {"a": 4.105, "b": 4.184, "c": 5.414, "beta": 115.95}, "sites": [["Pd", "2a", 0, 0, 0], ["F", "4e", 0.2444, 0.1664, 0.7803]], "relaxed_in": "r²SCAN+rVV10", "starting_structure": "a calculated one from the Alexandria database"}, "ground_state": {"method": "r²SCAN+rVV10", "program": "dft", "energy_above_hull_meV_per_atom": 77, "magnetic_order": "none"}, "notes_on_the_results": {"notes": ["Every transition is moved up by 1.74 eV, which makes the least direct gap 2.73 eV, as in HSE06. The band gap in HSE06 is 2.62 eV, and without phonons nothing is absorbed between the two.", "The transition across r²SCAN+rVV10's least direct gap, at Γ, is forbidden or nearly so: its Kane energy 2|p|²/m is under 0.01 eV. No transition at that point up to 3.0 eV higher has a mean Kane energy of 1 eV.", "The polarisations' onsets lie close together: their spread, from where one reaches 1 per μm to where all do, is 0.03 eV.", "Up to 10 eV, the mean ε₂, smoothed by 0.1 eV, has peaks of 5.8 at 4.0 eV and 4.1 at 8.2 eV.", "The mean index rises by 0.2043 from 656 to 486 nm, for an Abbe number of 5.8, which doesn't count, since the crystal absorbs at or near those wavelengths.", "Sunlight (AM1.5G) offers 4.8 mA/cm² above the band gap of 2.62 eV, of which a film 500 nm thick on a mirror, with no reflection at its front, absorbs 3.5 by direct transitions. With only the radiative loss of a perfect absorber with that gap, a film's efficiency would be 7.5%. That is as uncertain as the absorption near the edge.", "The shift exceeds the gap that it corrects, so the strength of the absorption near the edge is uncertain. Local fields would lower the index and the absorption most for light polarised perpendicular to its layers. In our tests on four layered semiconductors, that index less the one within the layers was 0.2 to 0.6 too high, so a large birefringence may be half the real one, and a small one many times too small or of the wrong sign.", "The remaining notes are on the crystal's structure and ground state.", "The crystal lies 77 meV per atom above another structure of this formula, a measured one (COD 1008246) in space group Pa-3.", "Another structure of this formula, a measured one (COD 2310524) in space group P4_2/mnm, lies 59 meV per atom below the crystal.", "In our tests on compounds of Rh, Ir, Pd, Pt or Au with oxygen or a halogen, so narrow a gap in r²SCAN+rVV10 was typically 45 to 65% narrower than HSE06's, which may itself be too wide."]}, "run_times": {"this_property": ["HSE06 single point with band energies (6 atoms, 200 k-points, bands at 5 k-points): 11 s on 16 vCPUs (AMD EPYC).", "r²SCAN+rVV10 single point with independent-particle optics (6 atoms, 392 k-points, 196-point k-mesh for the optics, 61 bands, k·p interpolation between the k-points): 37 s on 4 vCPUs (AMD EPYC).", "r²SCAN+rVV10 single point with independent-particle optics (6 atoms, 392 k-points, 1 k-point for the optics, 19 empty bands): 15 s on 4 vCPUs (AMD EPYC).", "Together these used 6.4 vCPU-minutes."]}}